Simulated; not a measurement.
{"formula": "CoInNbS3", "space_group": "P2_1/m", "property": "electric field gradients and quadrupole couplings", "method": {"name": "r²SCAN", "program": "dft", "known_error": "In our tests on 74 crystals, none a known magnet or with a U, 83 quadrupole couplings lay typically 10% from the measured ones, but small ones can be far off, and in four salts with nearly degenerate d orbitals Fe's Mössbauer splittings were mostly 1.6 to 3 times too large."}, "notes": ["The gradients are for atoms at rest. Vzz is the tensor's principal value of largest size. A coupling is the size of eQVzz/h, for the isotope's tabulated quadrupole moment Q (Stone, IAEA, INDC(NDS)-0833, 2021). A site's number counts its element's sites in the structure's order.", "Spin–orbit coupling is left out, which can move the gradients at and beside In. In our tests it moved some heavy elements' by next to nothing, and Bi's in Bi₂Se₃ by over half.", "The gradients are those of the magnetic state, whose order, uneven filling of the orbitals or slight distortion can give a site a gradient or an asymmetry that the structure's symmetry forbids. Where it makes a site's atoms differ, the largest is given. An NQR line leaves out the hyperfine field of that order, which would split it.", "The remaining notes are on the crystal's structure and ground state.", "r²SCAN can give a metal moments that are too large, or that the real one lacks, and can choose the wrong order.", "r²SCAN puts the magnetic metals Cr, Fe and Co too low in energy beside many of their compounds, so this crystal's energy above the hull may be too high."], "caution": "Some of these results are doubtful; see the notes after them.", "structure": {"cell": {"a": 7.883, "b": 3.474, "c": 9.966, "beta": 116.13}, "sites": [["Co", "2e", 0.0782, 0.25, 0.1078], ["In", "2e", 0.322, 0.25, 0.7902], ["Nb", "2e", 0.7139, 0.25, 0.6762], ["S", "2e", 0.07, 0.25, 0.3295], ["S", "2e", 0.5532, 0.25, 0.3839], ["S", "2e", 0.7664, 0.25, 0.9328]], "relaxed_in": "r²SCAN", "starting_structure": "a calculated one from the Alexandria database"}, "values": {"sites": {"Co": {"Vzz_1e21_V_per_m2": 3.46, "asymmetry": 0.7, "isotope": "59Co", "quadrupole_coupling_size_MHz": 35.1, "highest_NQR_line_MHz": 7.14}, "In": {"Vzz_1e21_V_per_m2": 4.82, "asymmetry": 0.93, "Vzz_axis": "at 83° to its shortest bond (to S)", "isotope": "115In", "quadrupole_coupling_size_MHz": 90.0, "highest_NQR_line_MHz": 13.9}, "Nb": {"Vzz_1e21_V_per_m2": -5.56, "asymmetry": 0.42, "isotope": "93Nb", "quadrupole_coupling_size_MHz": 43.0, "highest_NQR_line_MHz": 7.07}, "S1": {"Vzz_1e21_V_per_m2": 3.61, "asymmetry": 0.08, "isotope": "33S", "quadrupole_coupling_size_MHz": 6.06, "highest_NQR_line_MHz": 3.03}, "S2": {"Vzz_1e21_V_per_m2": -1.55, "asymmetry": 0.57, "isotope": "33S", "quadrupole_coupling_size_MHz": 2.6, "highest_NQR_line_MHz": 1.37}, "S3": {"Vzz_1e21_V_per_m2": -4.34, "asymmetry": 0.37, "isotope": "33S", "quadrupole_coupling_size_MHz": 7.28, "highest_NQR_line_MHz": 3.72}}}, "ground_state": {"method": "r²SCAN", "program": "dft", "energy_above_hull_meV_per_atom": 114, "magnetic_order": "antiferromagnetic", "kind_of_order_is_decided_in_this_method": false}, "notes_on_the_results": {"notes": ["By Löwdin's projections, In's p orbital along the axis of Vzz holds 0.29 electrons, and the two across it 0.37 each on average. These counts move charge from anions to cations, so they compare only between sites with like neighbours, and to about 0.03 electron. In our tests an imbalance of under 0.2 electron followed the gradient poorly.", "At Co, Nb, S1, S2 and S3, a coarser mesh of k-points may change the gradient by up to a quarter, or by 0.04 × 10²¹ V/m² where it is small.", "Where the asymmetry is near 1, Vzz's sign and axis say little.", "The remaining notes are on the crystal's structure and ground state.", "The crystal's relaxation moved far from the starting structure.", "The magnetic order is undecided, since the lowest states are too close to rank with confidence.", "The ground state's bands, in r²SCAN, touch or overlap only slightly, and that functional can close a real gap."]}, "run_times": {"this_property": ["r²SCAN single point with electric field gradients, 2 runs (24 atoms, spin-polarised): 2.0 min (180 k-points) and 3.8 min (420 k-points) on 16 vCPUs (AMD EPYC).", "r²SCAN single point (24 atoms, 192 k-points, spin-polarised): 2.4 min on 16 vCPUs (AMD EPYC).", "Together these used 2.2 vCPU-hours."]}}